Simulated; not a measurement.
{"formula": "Co2Rh2Ir3", "space_group": "C2/m", "property": "Bader charges", "method": {"name": "r²SCAN, with Bader's analysis of the density", "program": "our DFT code", "known_error": "In our tests on over 100 crystals, our DFT code's and VASP's mean charges of an element differed by 0.01 e in the median, and by about 0.3 e at most, in perchlorates, where our DFT code's match a calculation with all the electrons."}, "notes": ["A Bader charge is not an oxidation state: in a salt it's usually smaller, and in an alloy it also counts how the atoms share the space.", "Our own script averages the atoms' charges, and gives any maximum of the density on a bond between two like atoms of a non-metal or metalloid to those atoms.", "Electrons between the atoms, as in an electride, count as an atom's unless the density has a maximum there.", "The values leave out spin–orbit coupling.", "The remaining notes are on the crystal's structure and ground state.", "r²SCAN puts the magnetic metals Cr, Fe and Co too low in energy beside many of their compounds, so one that has been made can seem unstable, most of all where that element is among its competing phases.", "r²SCAN can give a metal moments that are too large, or that the real one lacks, and can choose the wrong order."], "values": {"mean_charges_e": {"Co": 0.47, "Rh": -0.04, "Ir": -0.28}, "mean_basin_volumes_Å3": {"Co": 9.8, "Rh": 13.5, "Ir": 15.3}}, "structure": {"cell": {"a": 8.801, "b": 2.677, "c": 7.892, "beta": 95.69}, "sites": [["Co", "4i", 0.4309, 0, 0.716], ["Rh", "4i", 0.2855, 0, 0.1456], ["Ir", "2a", 0, 0, 0], ["Ir", "4i", 0.1411, 0, 0.5665]], "relaxed_in": "r²SCAN", "starting_structure": "a calculated one from the Alexandria database"}, "ground_state": {"method": "r²SCAN", "program": "our DFT code", "energy_above_hull_meV_per_atom": 49, "magnetic_order": "antiferromagnetic"}, "run_times": {"this_property": ["Our DFT code, r²SCAN single point with Bader charges (14 atoms, 540 k-points, spin-polarised): 73 s on 16 vCPUs (AMD EPYC)."]}}